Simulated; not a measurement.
{"formula": "K2SnHBr5", "space_group": "Cmc2_1", "property": "relaxed structure and formation energy", "method": {"name": "r²SCAN+rVV10", "program": "dft"}, "notes": ["A learned potential took the relaxation's first steps, and DFT finished it. No distortion of lower symmetry was looked for, except any that an order of spins or orbitals brings, so the crystal may be unstable against one.", "The values with spin–orbit coupling rest on a further run, with no atom moved. All the others leave it out.", "The hull is built from a list of measured and predicted phases of these elements, in the same method. Most of those were relaxed by a learned potential and then loosely by DFT, which in a few left the potential's cell as it was.", "A label such as K1 counts that element's sites, in the structure's order.", "Our list of phases has no other structure of this formula, so none was compared.", "The gap of a halide in r²SCAN+rVV10 is typically 25 to 35% too narrow, by our tests."], "structure": {"cell": {"a": 4.451, "b": 18.722, "c": 12.926}, "sites": [["K", "4a", 0, 0.1228, 0], ["K", "4a", 0, 0.1334, 0.3419], ["Sn", "4a", 0, 0.1783, 0.6686], ["H", "4a", 0, 0.4807, 0.3023], ["Br", "4a", 0, 0.0257, 0.6643], ["Br", "4a", 0, 0.307, 0.013], ["Br", "4a", 0, 0.3127, 0.3275], ["Br", "4a", 0, 0.3403, 0.6696], ["Br", "4a", 0, 0.4952, 0.9086]], "relaxed_in": "r²SCAN+rVV10", "before_relaxation": {"source": "a calculated one from the Alexandria database", "space_group": "Cmc2_1", "cell": {"a": 4.523, "b": 19.58, "c": 13.523}, "sites": [["K", "4a", 0, 0.1255, 0], ["K", "4a", 0, 0.1441, 0.3368], ["Sn", "4a", 0, 0.1756, 0.6646], ["H", "4a", 0, 0.4828, 0.294], ["Br", "4a", 0, 0.0327, 0.6559], ["Br", "4a", 0, 0.3089, 0.0138], ["Br", "4a", 0, 0.3177, 0.3203], ["Br", "4a", 0, 0.3386, 0.6656], ["Br", "4a", 0, 0.4914, 0.8949]]}}, "values": {"formation_energy_eV_per_atom": -1.207, "energy_above_hull_meV_per_atom": 59, "cohesive_energy_eV_per_atom": 2.88, "band_gap_eV": 2.51, "gap_is_direct": false, "least_direct_gap_eV": 2.63, "density_g_per_cm3": 3.68, "volume_Å3_per_atom": 29.92, "magnetic_order": "none", "formation_energy_with_spin_orbit_eV_per_atom": -1.201, "band_gap_with_spin_orbit_eV": 2.45, "least_direct_gap_with_spin_orbit_eV": 2.57, "dimensions_of_bonding": 3, "is_polar": true, "nearest_neighbours_Å": {"H–Br": 1.45, "Sn–Br": 2.86, "K–Br": 3.19}, "neighbours": {"K1 and K2": "8 Br at 3.19 to 3.76 Å", "Sn": "6 Br (1 at 2.86, 2 at 3.01 and 3 at 3.03 Å) [SnBr₆ octahedron, angles 85 to 95°]", "H": "1 Br at 1.45 Å, facing 2 Br at 2.85 Å (Br–H···Br 127°)", "Br1": "2 H at 2.85 Å (bonded to other atoms), 1 Sn at 2.86 Å and 2 K at 3.50 and 3.76 Å", "Br2 and Br3": "2 Sn at 3.01 to 3.03 Å and 3 K at 3.33 to 3.45 Å", "Br4": "1 Sn at 3.03 Å and 4 K (2 at 3.19 and 2 at 3.20 Å)", "Br5": "1 H at 1.45 Å and 4 K (2 at 3.39 and 2 at 3.47 Å)"}, "lowest_mixture_of_other_formulas": [{"formula": "K2SnBr6", "space_group": "P2_1/c", "share_of_atoms": 0.5, "formation_energy_eV_per_atom": -1.362, "structure_is_from": "the Materials Project"}, {"formula": "KSn2Br5", "space_group": "I4/mcm", "share_of_atoms": 0.222, "formation_energy_eV_per_atom": -1.143, "structure_is_from": "the Materials Project"}, {"formula": "KBr", "space_group": "Fm-3m", "share_of_atoms": 0.167, "formation_energy_eV_per_atom": -1.979, "structure_is_from": "the Materials Project"}, {"formula": "H2", "space_group": "I4/mmm", "share_of_atoms": 0.111, "formation_energy_eV_per_atom": -0.004, "structure_is_from": "the Materials Project"}], "energy_above_that_mixture_meV_per_atom": 59}, "notes_on_the_results": {"notes": ["Through its 6 Br, Sn shares edges with 2 Sn. That count leaves out K.", "The formation energy is relative to bcc K, grey Sn, H₂ molecules and solid Br₂.", "No moments survive from a start with parallel spins.", "The band gap is indirect, from a point near k = (0.28, 1, 0.01) to the zone-boundary point k = (0, 1, 0). The least direct gap lies at the zone-boundary point k = (0, 1, 0). Here k is in the reciprocal axes of the conventional cell."], "on_the_method": {"known_error": "On compounds with a large volume per atom in our tests, it missed measured formation enthalpies by 0.06 eV per atom and volumes by 1.7% on average. Its competing phases and elements may have used any of our builds. Put on one zero, their energies agreed within 0.13 meV per atom in nine of ten, but about one magnetic run in fifty ended in another state."}}, "run_times": {"relaxation_and_ground_state": ["The learned potential PET-MAD, first guess at the structure, which DFT may not use (18 atoms): 13 s on 4 vCPUs (Intel Xeon).", "r²SCAN+rVV10 single point, 2 runs (18 atoms, 20 k-points): 30 s and 71 s (spin-polarised) on 4 vCPUs (Intel Xeon).", "r²SCAN+rVV10 single point (18 atoms, 80 k-points): 6 s on 16 vCPUs (AMD EPYC).", "r²SCAN+rVV10 relaxation (18 atoms, 20 k-points, 9 steps): 10 s on 16 vCPUs (AMD EPYC).", "r²SCAN+rVV10 single point with band energies, 3 runs (18 atoms, 20 k-points): from 8 s (bands at 34 k-points) to 28 s (bands at 49 k-points) on 16 vCPUs, summing to 51 s.", "r²SCAN+rVV10+SOC single point with band energies (18 atoms, 20 k-points, bands at 10 k-points): 26 s on 16 vCPUs (Intel Xeon).", "Together these used 32 vCPU-minutes."]}}